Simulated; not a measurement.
{"formula": "Pd6Cu2Zn", "space_group": "C2/m", "property": "relaxed structure and formation energy", "method": {"name": "r²SCAN", "program": "dft", "known_error": "On alloys and other crystals with few anions or none in our tests, it missed measured formation enthalpies by 0.05 eV per atom and volumes by 1.5% on average. Its competing phases and elements may have used any of our builds. Put on one zero, their energies agreed within 0.13 meV per atom in nine of ten, but about one magnetic run in fifty ended in another state."}, "notes": ["A learned potential took the relaxation's first steps, and DFT finished it. No distortion of lower symmetry was looked for, except any that an order of spins or orbitals brings, so the crystal may be unstable against one.", "The hull is built from a list of measured and predicted phases of these elements, in the same method. Most of those were relaxed by a learned potential and then loosely by DFT, which in a few left the potential's cell as it was.", "In our tests the cohesive energies of 22 transition metals missed by 0.4 eV per atom on average, and a compound carries its elements' errors in proportion.", "The states at the Fermi level are averaged over about 0.1 eV.", "A label such as Pd1 counts that element's sites, in the structure's order.", "The formation energy is relative to fcc Pd (ferromagnetic in r²SCAN, unlike the real metal; the moments lower that metal by about 10 meV per Pd atom), fcc Cu and hcp Zn."], "structure": {"cell": {"a": 8.28, "b": 3.922, "c": 7.997, "beta": 103.62}, "sites": [["Pd", "4i", 0.0023, 0, 0.323], ["Pd", "4i", 0.3335, 0, 0.4443], ["Pd", "4i", 0.3381, 0, 0.1036], ["Cu", "4i", 0.3268, 0, 0.774], ["Zn", "2a", 0, 0, 0]], "relaxed_in": "r²SCAN", "before_relaxation": {"source": "a calculated one from the Alexandria database", "space_group": "C2/m", "cell": {"a": 8.443, "b": 3.946, "c": 8.122, "beta": 104.61}, "sites": [["Pd", "4i", 0.0025, 0, 0.3243], ["Pd", "4i", 0.3336, 0, 0.4441], ["Pd", "4i", 0.3379, 0, 0.1045], ["Cu", "4i", 0.3268, 0, 0.7741], ["Zn", "2a", 0, 0, 0]]}}, "values": {"formation_energy_eV_per_atom": -0.2, "energy_above_hull_meV_per_atom": 25, "cohesive_energy_eV_per_atom": 3.96, "band_gap_eV": 0.0, "states_at_fermi_level_per_eV_per_atom": 0.69, "unenhanced_sommerfeld_coefficient_mJ_per_K2_per_mol_of_atoms": 1.64, "density_g_per_cm3": 10.94, "volume_Å3_per_atom": 14.02, "magnetic_order": "none", "dimensions_of_bonding": 3, "is_polar": false, "nearest_neighbours_Å": {"Pd–Zn": 2.58, "Pd–Cu": 2.62}, "neighbours": {"Pd1": "1 Zn at 2.58 Å, 3 Cu (2 at 2.64 and 1 at 2.65 Å) and 8 Pd at 2.68 to 2.84 Å [cuboctahedron]", "Pd2": "3 Cu (1 at 2.65 and 2 at 2.75 Å) and 9 Pd at 2.67 to 2.82 Å [cuboctahedron]", "Pd3": "4 Cu (1 at 2.62, 2 at 2.70 and 1 at 2.72 Å), 3 Zn (2 at 2.62 and 1 at 2.73 Å) and 5 Pd (1 at 2.73, 2 at 2.75 and 2 at 2.77 Å) [cuboctahedron]", "Cu": "10 Pd at 2.62 to 2.75 Å and 2 Zn at 2.82 Å [cuboctahedron]", "Zn": "8 Pd (2 at 2.58, 4 at 2.62 and 2 at 2.73 Å) and 4 Cu at 2.82 Å [cuboctahedron]"}, "shortest_distances_of_other_pairs_Å": {"Cu–Cu": 3.92, "Zn–Zn": 3.92}, "lowest_mixture_of_other_formulas": [{"formula": "Pd8Zn", "space_group": "I4/mmm", "share_of_atoms": 0.429, "formation_energy_eV_per_atom": -0.166, "structure_is_from": "OQMD"}, {"formula": "Pd6Cu5Zn", "space_group": "Cmmm", "share_of_atoms": 0.381, "formation_energy_eV_per_atom": -0.237, "structure_is_from": "OQMD"}, {"formula": "Pd3Cu2Zn", "space_group": "P-3m1", "share_of_atoms": 0.191, "formation_energy_eV_per_atom": -0.336, "structure_is_by_analogy": true}], "energy_above_that_mixture_meV_per_atom": 25}, "notes_on_the_results": {"notes": ["Another structure of this formula, one from Alexandria in space group Fmmm, lies 16 meV per atom below the crystal. That structure has a formation energy of −0.216 eV per atom and 14.0 Å³ per atom, and is listed with 9 atoms in its primitive cell. On its own mesh of k-points, that structure's gap is zero in r²SCAN.", "No lower state came from starting with parallel or opposed spins."]}, "run_times": {"relaxation_and_ground_state": ["The learned potential PET-MAD, first guess at the structure, which DFT may not use (9 atoms): 15 s on 4 vCPUs (AMD EPYC).", "r²SCAN single point, 3 runs (9 atoms): from 14 s (288 k-points, light settings) to 16 s (320 k-points, light settings) on 4 vCPUs (Intel Xeon), summing to 46 s.", "r²SCAN single point, 9 runs: from 7 s (9 atoms, 288 k-points, spin-polarised, light settings) to 19 s (9 atoms, 768 k-points) on 16 vCPUs, summing to 2.1 min.", "r²SCAN relaxation (9 atoms, 300 k-points, 6 steps): 29 s on 16 vCPUs (Intel Xeon).", "r²SCAN single point with band energies (9 atoms, 384 k-points, bands at 432 k-points): 18 s on 16 vCPUs (Intel Xeon).", "Together these used 50 vCPU-minutes."]}}